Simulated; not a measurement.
{"formula": "LaCo2BC", "space_group": "Cmcm", "property": "electric field gradients and quadrupole couplings", "method": {"name": "r²SCAN", "program": "dft", "known_error": "In our tests on 74 crystals, none a known magnet or with a U, 83 quadrupole couplings lay typically 10% from the measured ones, but small ones can be far off, and in four salts with nearly degenerate d orbitals Fe's Mössbauer splittings were mostly 1.6 to 3 times too large."}, "notes": ["The gradients are for atoms at rest. Vzz is the tensor's principal value of largest size. A coupling is the size of eQVzz/h, for the isotope's tabulated quadrupole moment Q (Stone, IAEA, INDC(NDS)-0833, 2021).", "The gradients are those of the magnetic state, whose order, uneven filling of the orbitals or slight distortion can give a site a gradient or an asymmetry that the structure's symmetry forbids. Where it makes a site's atoms differ, the largest is given. An NQR line leaves out the hyperfine field of that order, which would split it."], "caution": "Some of these results are doubtful; see the notes after them.", "structure": {"cell": {"a": 3.898, "b": 10.044, "c": 6.554}, "sites": [["La", "4c", 0, 0.4484, 0.25], ["Co", "8f", 0, 0.1734, 0.0565], ["B", "4c", 0, 0.7351, 0.25], ["C", "4a", 0, 0, 0]], "relaxed_in": "r²SCAN", "starting_structure": "a guess, made by putting other elements into a structure that a learned potential had relaxed, and scaling its cell"}, "values": {"sites": {"La": {"Vzz_1e21_V_per_m2": -14.4, "asymmetry": 0.47, "isotope": "139La", "quadrupole_coupling_size_MHz": 71.7, "highest_NQR_line_MHz": 15.0}, "Co": {"Vzz_1e21_V_per_m2": 2.66, "asymmetry": 0.53, "isotope": "59Co", "quadrupole_coupling_size_MHz": 27.0, "highest_NQR_line_MHz": 5.62}, "B": {"Vzz_1e21_V_per_m2": 0.63, "asymmetry": 0.65, "Vzz_axis": "along b", "isotope": "11B", "quadrupole_coupling_size_MHz": 0.621, "highest_NQR_line_MHz": 0.332}, "C": {"Vzz_1e21_V_per_m2": -2.34, "asymmetry": 0.59}}}, "ground_state": {"method": "r²SCAN", "program": "dft", "energy_above_hull_meV_per_atom": 367, "magnetic_order": "antiferromagnetic"}, "notes_on_the_results": {"notes": ["By Löwdin's projections, B's p orbital along the axis of Vzz holds 0.75 electrons, and the two across it 0.93 each on average. These counts move charge from anions to cations, so they compare only between sites with like neighbours, and to about 0.03 electron. In our tests an imbalance of under 0.2 electron followed the gradient poorly.", "At La, Co and C, a coarser mesh of k-points may change the gradient by up to a quarter, or by 0.04 × 10²¹ V/m² where it is small.", "The remaining notes are on the crystal's structure and ground state.", "DFT often gives a metal weak moments that the real one lacks, so this one's may not be real."]}, "run_times": {"this_property": ["r²SCAN single point with electric field gradients, 2 runs (20 atoms, spin-polarised): 60 s (770 k-points) and 72 s (360 k-points) on 16 vCPUs (AMD EPYC).", "r²SCAN single point (20 atoms, 400 k-points, spin-polarised): 1.7 min on 16 vCPUs (AMD EPYC).", "Together these used 62 vCPU-minutes."]}}